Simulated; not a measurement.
{"formula": "Rb4Np3HfS8", "space_group": "R-3m", "property": "band gap", "method": {"name": "HSE06, without phonons or spin–orbit coupling", "program": "dft", "known_error": "In our tests HSE06 left no gap in two magnets that are measured to have one of about 1 eV or more."}, "notes": ["The calculation keeps the crystal's symmetry, so it could miss a gap that needs orbitals or charges to order, or atoms to pair.", "The remaining notes are on the crystal's structure and ground state.", "A partly filled 5f shell has several states in r²SCAN, and a calculation can end in one that is up to 0.1 eV per atom above the lowest, with another gap and another ranking of the magnetic orders. In our tests, r²SCAN's volumes for metals with moments on uranium, plutonium or americium ran from 6% too small to 15% too large.", "The ground state's moments on neptunium are the spins alone, without the orbital moments that spin–orbit coupling brings. The real moments on neptunium, and their order, may be quite different, and in many such metals they vanish.", "DFT can miss strong correlation in the 5f bands of neptunium, so the real states at the Fermi level may be quite different.", "r²SCAN+rVV10 can give a metal moments that are too large, or that the real one lacks, and can choose the wrong order."], "values": {"band_gap_eV": 0.0}, "structure": {"cell": {"a": 8.104, "c": 22.817}, "sites": [["Rb", "3a", 0, 0, 0], ["Rb", "9e", 0.5, 0, 0], ["Np", "9d", 0.5, 0, 0.5], ["Hf", "3b", 0, 0, 0.5], ["S", "6c", 0, 0, 0.2338], ["S", "18h", 0.1551, 0.8449, 0.5641]], "relaxed_in": "r²SCAN+rVV10", "starting_structure": "a calculated one from the Alexandria database"}, "ground_state": {"method": "r²SCAN+rVV10", "program": "dft", "energy_above_hull_meV_per_atom": 30, "band_gap_eV": 0.0, "band_gap_with_spin_orbit_eV": 0.0, "magnetic_order": "antiferromagnetic"}, "notes_on_the_results": {"notes": ["The remaining notes are on the crystal's structure and ground state.", "Spin–orbit coupling takes the ground state's density of states at the Fermi level from 0.17 to 0.24 per eV per atom."]}, "run_times": {"this_property": ["HSE06 single point with band energies (32 atoms, 16 k-points, bands at 4 k-points, spin-polarised): 34 min on 32 vCPUs (Intel Xeon).", "PBEsol+U single point, with its SCF unconverged (32 atoms, 4 k-points, spin-polarised): 2.4 min on 4 vCPUs (Intel Xeon).", "PBEsol+U single point (32 atoms, 4 k-points, spin-polarised): 8.3 min on 16 vCPUs (Intel Xeon).", "PBEsol+U single point, 2 runs (32 atoms, 4 k-points, spin-polarised): 34 to 55 s each on 4 vCPUs (Intel Xeon).", "PBEsol+U search for the lowest filling of the orbitals (32 atoms, 4 k-points, spin-polarised, light settings): 24 min on 4 vCPUs (Intel Xeon).", "HSE06 single point with band energies, with its SCF unconverged, 2 runs (32 atoms, 16 k-points, bands at 4 k-points, spin-polarised): 7.2 to 13 min each on 32 vCPUs (Intel Xeon).", "Together these used 33 vCPU-hours."]}}